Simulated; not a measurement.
{"material": "amorphous Ta₈₀Ti₂₀ oxide", "nominal_atomic_percent": {"O": 70.59, "Ta": 23.53, "Ti": 5.88}, "how_its_cells_were_made": "The learned potential PET-MAD-S 1.6 cooled 6 melts of about 102 atoms (starting temperature 4100 to 4500 K) at 91 to 99 K/ps, with its pressure corrected to DFT's, to 45% of their starting temperature, and then to 300 K in a few ps. VASP, in r²SCAN+rVV10 without spin, then relaxed each glass's atoms and volume at 0 K. Springs kept the hot anions from pairing. So fast a quench leaves more disorder than a real glass has, and the composition may really crystallise or unmix.", "cell": "Number 1 of 6. One cell's values scatter about the glass's.", "atoms_in_the_cell": {"O": 72, "Ta": 24, "Ti": 6}, "structure": {"method": "A learned potential's quench, last relaxed in r²SCAN+rVV10 by our DFT code.", "cubic_cell_side_angstrom": 11.158, "positions_angstrom": {"O": [[3.31, 6.09, 8.89], [3.29, 8.39, 11.03], [8.24, 1.22, 4.65], [1.33, 11.08, 7.33], [7.53, 5.69, 1.59], [1.07, 8.64, 10.28], [4.63, 2.0, 9.94], [10.73, 2.01, 3.49], [3.7, 9.79, 6.45], [8.86, 8.23, 8.5], [10.51, 5.64, 1.22], [8.76, 0.08, 7.23], [10.36, 10.2, 9.1], [9.75, 3.43, 8.65], [4.5, 1.3, 1.32], [9.0, 8.03, 2.36], [0.02, 10.56, 0.39], [10.29, 4.8, 6.08], [7.06, 0.39, 2.62], [3.1, 1.49, 7.71], [7.77, 9.23, 4.02], [2.67, 8.71, 8.41], [3.65, 7.61, 2.94], [9.9, 7.98, 10.94], [1.83, 8.61, 5.03], [4.61, 3.71, 8.03], [9.35, 1.46, 0.78], [8.23, 10.06, 0.3], [6.18, 8.12, 7.85], [1.64, 2.88, 5.58], [9.51, 10.7, 2.63], [7.79, 6.71, 10.5], [6.44, 10.38, 5.85], [1.34, 8.68, 1.98], [7.69, 4.92, 4.29], [8.23, 3.06, 2.39], [5.49, 7.81, 4.84], [11.03, 3.56, 10.99], [10.18, 9.75, 5.46], [2.72, 11.06, 10.07], [3.21, 2.44, 3.12], [5.76, 3.89, 1.09], [5.56, 1.69, 6.2], [9.02, 5.72, 7.99], [8.77, 7.1, 5.59], [10.96, 7.36, 3.85], [5.97, 5.65, 9.28], [1.95, 6.04, 0.31], [3.84, 7.15, 6.58], [1.07, 3.61, 8.09], [9.25, 1.25, 9.55], [8.19, 3.26, 6.44], [1.14, 3.98, 2.59], [0.27, 6.45, 9.17], [2.01, 0.61, 1.21], [10.72, 1.46, 7.02], [1.2, 6.18, 6.84], [6.74, 5.78, 6.98], [7.03, 2.02, 8.46], [7.92, 4.02, 10.68], [4.52, 4.92, 5.84], [5.22, 5.35, 3.29], [4.79, 11.14, 3.95], [4.94, 11.05, 8.34], [1.8, 0.55, 3.84], [2.43, 3.28, 0.22], [2.37, 6.07, 4.26], [5.96, 2.59, 3.79], [3.58, 9.97, 1.69], [5.07, 6.56, 0.57], [0.25, 8.65, 7.43], [6.17, 8.86, 1.67]], "Ta": [[1.44, 2.47, 3.77], [11.02, 5.06, 7.8], [9.13, 6.76, 0.98], [9.4, 8.36, 4.43], [5.2, 1.85, 8.1], [9.08, 1.39, 2.91], [9.37, 2.91, 10.59], [6.39, 5.29, 0.03], [5.39, 8.94, 6.32], [7.75, 9.87, 2.19], [4.47, 8.18, 1.41], [6.34, 0.87, 4.71], [3.09, 10.63, 8.18], [7.59, 6.9, 8.56], [4.72, 5.5, 7.69], [3.43, 0.51, 2.8], [4.25, 6.27, 4.54], [1.97, 7.87, 6.76], [1.78, 9.82, 0.57], [8.35, 5.13, 5.99], [8.8, 1.95, 7.66], [10.56, 10.54, 7.18], [6.64, 4.02, 2.85], [3.27, 1.64, 11.16]], "Ti": [[9.63, 10.98, 10.82], [2.24, 7.08, 10.05], [10.61, 8.24, 9.3], [1.55, 7.59, 3.54], [1.09, 4.49, 0.88], [1.4, 2.07, 7.16]]}}, "density": {"method": "The volume that VASP's r²SCAN+rVV10 gave after the learned potential's quench.", "known_error": "It was 4% from the measured density (root mean square) in 45 oxide glasses and dense films.", "g_per_cm3": 6.91}, "thermal_conductivity": {"method": "Calculated by the harmonic theory of Allen and Feldman, in r²SCAN+rVV10 without spin, by our plane-wave PAW DFT code. That relaxed the cell's atoms again at its volume, to 0.003 eV/Å, and found its force constants by perturbation theory, at 500 eV and Γ. They were interpolated to 4×4×4 wavevectors, with the long-ranged forces of the Born charges. A mode's diffusivity sums its couplings to the others by the heat flux, and we gave that sum's delta function a Gaussian's standard deviation of 1.1 meV, which is four spacings of the lower half of the modes. The modes have Bose–Einstein statistics, and the structure is frozen at every temperature. Anharmonicity, the long free paths of sound waves, any electrons' heat and a film's interfaces are left out.", "known_error": "It usually reads low, and it failed its check on films. For about 55 bulk oxide glasses at room temperature, it gave a median 0.8 of the measured value, and 0.65 to 1.1 for eight in ten. About a quarter of those were measured as diffusivities, which we multiplied by our own heat capacities. For 19 oxide and nitride films the median was 0.8 too, but that range was 0.5 to 1.6, and it predicted the changes between one laboratory's films no better than assuming none. In–Zn and In–Ga–Zn oxides read 0.45 to 0.75, and no oxide of Hf or Zr could be checked. Other temperatures are nearly unchecked, and the cold values can be much lower still, as Si₃N₄'s was at 100 K.", "at_300_k_w_per_m_k": 0.669, "along_x_y_and_z_at_300_k_w_per_m_k": [0.663, 0.682, 0.662], "by_temperature_w_per_m_k": {"100 K": 0.343, "150 K": 0.464, "200 K": 0.552, "250 K": 0.619, "300 K": 0.669, "400 K": 0.736, "500 K": 0.775, "600 K": 0.8}}, "dielectric_response": {"method": "Perturbation theory in r²SCAN+rVV10 by our DFT code, on a shifted 2×2×2 mesh, with the ions' part from the harmonic modes at Γ. One soft mode can dominate that part in a cell.", "known_error": "These weren't themselves checked against measurements. In 356 oxide cells both constants were a median 2% above those of a method in VASP, whose static constant erred by about 25% against measured oxides. That one was 1.6 to 1.8 times too high for five of nine films with much La or Zr, and only 0.4 to 0.6 of the four highest measured constants, those of Nb₂O₅, SrTa₂O₆, LaLuO₃ and a bismuth borate.", "electronic_dielectric_constant": 4.47, "static_dielectric_constant": 19.7, "mean_born_charges_e": {"O": -2.54, "Ta": 6.3, "Ti": 5.24}}, "run_times": ["r²SCAN+rVV10 relaxation, perturbation theory with a field and Allen–Feldman sums in our DFT code (102 atoms): 563 s on 16 vCPUs (AMD EPYC)."]}